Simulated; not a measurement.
{"formula": "Cu2Te", "space_group": "C2/m", "property": "one free layer's structure and bands, and the energy to peel it off the crystal", "method": {"name": "r²SCAN+rVV10", "program": "dft", "known_error": "In our tests its exfoliation energies lay within the wide scatter of measurements for three crystals and 35% under the one measurement for a fourth, and of gapless layers only graphene has been compared, whose work function it put 0.3 eV too low."}, "notes": ["The layer's values leave out spin–orbit coupling.", "The shortest contact between the crystal's layers is Te–Te.", "The layer was relaxed with about 14 Å of vacuum between its images, keeping its symmetry, and wasn't tested for distortions or unstable vibrations. Its cell is converged to about 0.3% by its stress, with any steps made between relaxations in fixed cells.", "The space group and the ground state are the bulk crystal's, as are the sizes of the errors in the later notes, though their warnings about the method hold for the layer too."], "values": {"exfoliation_energy_meV_per_Å2": 24.3, "exfoliation_energy_meV_per_atom": 61, "layer_band_gap_eV": 0.0, "layer_states_at_fermi_level_per_eV_per_atom": 0.22, "layer_work_function_eV": 4.36, "layer_magnetic_order": "none", "layer_thickness_between_outermost_nuclei_Å": 4.33, "layer_strain_when_freed_percent": {"least": -0.4, "greatest": 0.3}, "layer_spacing_in_the_crystal_Å": 7.42, "shortest_contact_between_layers_Å": 3.89}, "structure": {"free_layer": {"layer_group_in_its_standard_setting": "c2/m11", "cell": {"a": 3.863, "b": 4.367, "gamma": 116.25}, "columns": ["element", "x", "y", "height_Å"], "atoms": [["Cu", 0.0486, 0.0973, -1.211], ["Cu", 0.3503, 0.7006, -0.414], ["Cu", 0.6497, 0.2994, 0.414], ["Cu", 0.9514, 0.9027, 1.211], ["Te", 0.7439, 0.4878, -2.166], ["Te", 0.2561, 0.5122, 2.166]], "relaxed_in": "r²SCAN+rVV10"}, "bulk_crystal": {"cell": {"a": 7.808, "b": 3.879, "c": 7.524, "beta": 99.45}, "sites": [["Cu", "4i", 0.0217, 0, 0.3367], ["Cu", "4i", 0.3414, 0, 0.4432], ["Te", "4i", 0.305, 0, 0.7923]], "relaxed_in": "r²SCAN+rVV10", "starting_structure": "a calculated one from the Alexandria database"}}, "ground_state": {"method": "r²SCAN+rVV10", "program": "dft", "energy_above_hull_meV_per_atom": 12, "magnetic_order": "none"}, "run_times": {"this_property": ["r²SCAN+rVV10 single point, 8 runs (6 atoms): from 11 s (196 k-points, spin-polarised, cell with vacuum) to 37 s (1,764 k-points) on 16 vCPUs (AMD EPYC), summing to 3.0 min.", "r²SCAN+rVV10 single point, 2 runs (6 atoms, 196 k-points, cell with vacuum): 21 to 24 s each on 4 vCPUs (AMD EPYC).", "r²SCAN+rVV10 relaxation in a fixed cell, 4 runs (6 atoms, 196 k-points, cell with vacuum): from 10 s (3 steps) to 12 s (4 steps) on 16 vCPUs (AMD EPYC), summing to 43 s.", "r²SCAN+rVV10 single point with band energies (6 atoms, 196 k-points, bands at 250 k-points, cell with vacuum): 11 s on 16 vCPUs (AMD EPYC).", "Together these used 65 vCPU-minutes."]}}